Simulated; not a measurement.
{"subject": "A step of wet etching: the Si–C bond of Si(OH)₃–CH₂SiH₃, attacked in water by F⁻, with no further water molecules", "context": "The cluster is a free molecule that stands for one site of SiC or SiCO, with no lattice to hold it. The etchant is met in ammonium fluoride and buffered HF. Clusters and etchants are crossed systematically, so this needn't be a workable etch, and one step's rate isn't a film's etch rate.", "cluster_smiles": "O[Si:1](O)(O)[CH2:2][SiH3]", "etchant_smiles": "[F-:3]", "numbered_atoms": "1 is the centre, 2 leaves it, and 3 or an atom like it attacks. Protons on N, O, S and halogens are free to move, so the names are of the starting forms.", "total_charge": -1, "method": {"search": "A learned potential (OrbMol-v2), with a correction for the solvent that we fitted to DFT, searched at random for the complexes, intermediates and saddles, with protons passing directly or by way of the other molecules. It kept only paths on which the named etchant breaks the named bond, though a water may bind the centre too, and which leave the cluster's other bonds whole. So an attack by another of the molecules, on another bond or on a capping group may be faster. Most of that search ran on a quicker network that we taught to copy the potential, which then refined the lowest. All structures are closed shells, so no path by way of radicals, or of the solid's own electrons and holes, was searched.", "structures_and_vibrations": "B3LYP-D4 in PySCF, in a C-PCM continuum of water with SMD's radii (but at least 2 Å for metals), then converged the lowest candidates, followed each saddle downhill to both its ends by relaxations in short steps, and gave the vibrations, by differences of its forces. Its basis is def2-SVP on H to F, and def2-TZVP on heavier atoms without the main groups' f functions, with diffuse functions on N, chalcogens and halogens. Every structure, vibration and energy here is from DFT or beyond. ", "energies": "Final energies are single points by PySCF, in the def2-TZVPD basis with density fitting, in SMD's continuum of water at 25 °C, with SMD18's radii for Br and I and at least 2 Å for each metal. Elements past Kr have def2's scalar-relativistic core potentials, and there is no other relativity, no spin–orbit coupling and no counterpoise correction. The second continuum is C-PCM, with 1.2 times the van der Waals radii (1.32 Å for H, and at least 2.4 Å for metals) and no surface tensions. The values in a vacuum are on the same structures. There most ions with two or more negative charges don't bind their last electrons, which only the basis holds in. CCSD(T) is a composite estimate of its basis limit in a vacuum, with ωB97M-V's solvation energy added: Hartree–Fock in quadruple zeta, MP2's correlation extrapolated from triple and quadruple zeta (both by PySCF), and Psi4's DLPNO-CCSD(T) less its local MP2 in triple zeta, with its normal cut-offs, but for a tight one on pairs and looser ones on triples. The bases are jun-cc-pV(n+d)Z for H, B to F and Al to Cl, cc-pwCVnZ for the d block, and aug-cc-pwCVnZ less its highest diffuse shell for the heavier p block, with core potentials from Cu on. The d block's outer cores and the heavier p block's d shells are correlated, and other cores are frozen. On 14 small reactions of ours, the local approximation was 0.014 eV (0.6% of their mean size) from canonical CCSD(T) on average, and at most 0.04 eV (3%), and bound every complex a little too weakly.", "charges_and_bond_orders": "Charges, Wiberg's bond orders (both in intrinsic atomic orbitals) and frontier levels are ωB97M-V's in SMD. Atoms are numbered by their lines in that point's own structure, and angles are in degrees.", "free_energies": "A free energy adds to each method's energy the zero-point and thermal terms of a rigid rotor and harmonic oscillator, with Grimme's free-rotor entropy for soft modes, at 1 mol/L. Each state is the lowest arrangement that was found for it, with no symmetry number or entropy of conformers, so values are for one bond. Changes of conformer and of hydrogen bonds, the moves of protons away from an intermediate's centre or within the reactants' and products' complexes, and a metal's uptake of water are all taken to be fast.", "barriers_and_rates": "The barrier is the largest rise in free energy along the path, from the separate reactants, their complex, or any intermediate that is reached before that rise's top. B3LYP-D4, with estimated thermal terms, judges which minima off the path are so reached. But where such a minimum seemed deep enough to raise the barrier, and its way in lay within about 30 kJ/mol of that top, ωB97M-V at 25 °C settles it for all methods. Every method's barrier is along the path that is lowest by ωB97M-V, which needn't be its own lowest. Rates are Eyring's, with no tunnelling or recrossing. The continuum is that of pure water at 25 °C at every temperature, which is a rough stand-in for a hot or concentrated bath, and its own entropy is counted in the energy. Bringing molecules together costs a gas's entropy here, so a barrier from the separate reactants probably grows too fast with temperature, by roughly 15 kJ/mol in 100 K, and these rates give no reliable activation energy."}, "known_errors": "These calculations missed their check against measurements, in every method. On 31 measured rates of molecules in water, ωB97M-V's barriers are 13 kJ/mol (17%) off on average, which is over a hundredfold in rate. It orders 49 of 53 clearly different pairs of molecules' rates rightly, but its differences are about as far off as the measured ones are large. Against 19 etch rates of Si, Ge and their compounds, each taken as one site's barrier, it's 27 kJ/mol (30%) off, and orders only 16 of 21 clear pairs rightly, so it doesn't predict selectivities. Its 22 activation energies are 30 kJ/mol (51%) too low on average. No molecule tested an oxidation, fluoride's attack on Si, or any bond of Si or Ge but Si–O, and nothing tested HfO₂, ZrO₂, a low-k film or any III–V compound but AlN. The continuum alone hydrates a small ion too weakly, so with few waters the separate reactants lie too high, by tens of kJ/mol where there are none, and the levels above them are too low. The barrier can still be much higher, with so little water to carry a proton or hydrate the group that leaves. In our own tests, three new searches in place of the one, with an earlier and less thorough way of following them up, moved 102 barriers by 4 kJ/mol (6%) on average, 13 of them by over 10, and by at most 26. Converging and vibrating the structures again in a triple-zeta basis on every atom moved 21 smaller cases' barriers by 1.2 kJ/mol (1.4%) on average, and by at most 4. The forces leave out the grid's response. Adding it, on a finer grid, moved 34 structures' free energies by 0.3 kJ/mol on average (0.4% of a typical barrier), and by at most 3.", "separate_reactants": {"about": "The zero of every level is the cluster alone at 1 mol/L, and the etchant together with its waters at 1 mol/L, each in the continuum.", "cluster": {"centre": "Si2", "centre's_charge": 1.86, "centre's_neighbours": [{"atoms": "Si2–C5", "group": "CH₂(Si), which leaves", "length_ang": 1.842, "bond_order": 0.78, "charge": -1.14}, {"atoms": "Si2–O1", "group": "OH", "length_ang": 1.65, "bond_order": 0.75, "charge": -0.92, "hydrogen_bonds_accepted": 0, "angle_from_the_leaving_atom": 107}, {"atoms": "Si2–O3", "group": "OH", "length_ang": 1.645, "bond_order": 0.75, "charge": -0.92, "hydrogen_bonds_accepted": 0, "angle_from_the_leaving_atom": 108}, {"atoms": "Si2–O4", "group": "OH", "length_ang": 1.652, "bond_order": 0.75, "charge": -0.91, "hydrogen_bonds_accepted": 0, "angle_from_the_leaving_atom": 115}], "highest_filled_eV": -10.857, "lowest_empty_eV": 0.716}, "etchant_with_its_waters": {"molecules": "F⁻", "highest_filled_eV": -10.196}}, "mechanism": "associative: the centre takes a new group, and the bond breaks afterwards", "lowest_path_found": [{"point": "the reactants' complex", "molecules": "Si₂CH₈O₃ + F⁻", "free_energy_at_25_C_kJ_per_mol": {"ωB97M-V": -33.6, "PBE0-D3(BJ)": -38.8, "r²SCAN-D4": -44.8, "LC-ωPBE-D3(BJ)": -31.8, "CCSD(T)": -35.3, "ωB97M-V in C-PCM": -33.0}, "energy_without_thermal_terms_by_ωB97M-V_kJ_per_mol": -55.1, "centre": "Si2", "centre's_charge": 1.83, "centre's_neighbours": [{"atoms": "Si2–C5", "group": "CH₂(Si), which leaves", "length_ang": 1.853, "bond_order": 0.76, "charge": -1.14}, {"atoms": "Si2–O1", "group": "OH", "length_ang": 1.612, "bond_order": 0.85, "charge": -1.0, "hydrogen_bonds_accepted": 0, "angle_from_the_leaving_atom": 111}, {"atoms": "Si2–O3", "group": "OH", "length_ang": 1.665, "bond_order": 0.72, "charge": -0.92, "hydrogen_bonds_accepted": 0, "angle_from_the_leaving_atom": 112}, {"atoms": "Si2–O4", "group": "OH", "length_ang": 1.663, "bond_order": 0.72, "charge": -0.93, "hydrogen_bonds_accepted": 0, "angle_from_the_leaving_atom": 105}]}, {"point": "saddle 1", "what": "Between the two ends of its descents, Si2–F7 forms.", "unstable_mode_per_cm": "184i", "that_mode_mostly_changes": ["Si2–F7"], "free_energy_at_25_C_kJ_per_mol": {"ωB97M-V": -11.6, "PBE0-D3(BJ)": -6.7, "r²SCAN-D4": -17.2, "LC-ωPBE-D3(BJ)": -2.8, "CCSD(T)": -10.9, "ωB97M-V in C-PCM": -9.4}, "energy_without_thermal_terms_by_ωB97M-V_kJ_per_mol": -45.2, "centre": "Si2", "centre's_charge": 1.83, "centre's_neighbours": [{"atoms": "Si2–C5", "group": "CH₂(Si), which leaves", "length_ang": 1.86, "bond_order": 0.75, "charge": -1.13}, {"atoms": "Si2–O1", "group": "OH", "length_ang": 1.666, "bond_order": 0.72, "charge": -0.93, "hydrogen_bonds_accepted": 0, "angle_from_the_leaving_atom": 117}, {"atoms": "Si2–O3", "group": "OH", "length_ang": 1.668, "bond_order": 0.71, "charge": -0.94, "hydrogen_bonds_accepted": 0, "angle_from_the_leaving_atom": 118}, {"atoms": "Si2–O4", "group": "OH", "length_ang": 1.685, "bond_order": 0.68, "charge": -0.94, "hydrogen_bonds_accepted": 0, "angle_from_the_leaving_atom": 100}, {"atoms": "Si2–F7", "group": "F", "length_ang": 2.311, "bond_order": 0.17, "charge": -0.81, "hydrogen_bonds_accepted": 0, "angle_from_the_leaving_atom": 85}]}, {"point": "intermediate 1", "what": "an adduct", "molecules": "Si₂CH₈O₃F⁻", "free_energy_at_25_C_kJ_per_mol": {"ωB97M-V": -32.5, "PBE0-D3(BJ)": -27.0, "r²SCAN-D4": -38.6, "LC-ωPBE-D3(BJ)": -22.6, "CCSD(T)": -35.8, "ωB97M-V in C-PCM": -26.6}, "energy_without_thermal_terms_by_ωB97M-V_kJ_per_mol": -69.7, "centre": "Si2", "centre's_charge": 1.82, "centre's_neighbours": [{"atoms": "Si2–C5", "group": "CH₂(Si), which leaves", "length_ang": 1.887, "bond_order": 0.71, "charge": -1.12}, {"atoms": "Si2–O1", "group": "OH", "length_ang": 1.698, "bond_order": 0.69, "charge": -0.93, "hydrogen_bonds_accepted": 0, "angle_from_the_leaving_atom": 121}, {"atoms": "Si2–O3", "group": "OH", "length_ang": 1.702, "bond_order": 0.67, "charge": -0.93, "hydrogen_bonds_accepted": 0, "angle_from_the_leaving_atom": 120}, {"atoms": "Si2–O4", "group": "OH", "length_ang": 1.752, "bond_order": 0.57, "charge": -0.98, "hydrogen_bonds_accepted": 0, "angle_from_the_leaving_atom": 93}, {"atoms": "Si2–F7", "group": "F", "length_ang": 1.812, "bond_order": 0.42, "charge": -0.7, "hydrogen_bonds_accepted": 0, "angle_from_the_leaving_atom": 90}]}, {"point": "saddle 2", "what": "Between the two ends of its descents, Si2–C5 breaks and H9 moves from O3 to C5.", "unstable_mode_per_cm": "267i", "that_mode_mostly_changes": ["C5–H9", "Si2–C5"], "free_energy_at_25_C_kJ_per_mol": {"ωB97M-V": 51.9, "PBE0-D3(BJ)": 50.5, "r²SCAN-D4": 37.4, "LC-ωPBE-D3(BJ)": 71.9, "CCSD(T)": 45.8, "ωB97M-V in C-PCM": 50.6}, "energy_without_thermal_terms_by_ωB97M-V_kJ_per_mol": 27.5, "centre": "Si2", "centre's_charge": 1.96, "centre's_neighbours": [{"atoms": "Si2–C5", "group": "CH₂(Si), which leaves", "length_ang": 2.867, "bond_order": 0.12, "charge": -1.24}, {"atoms": "Si2–O1", "group": "OH", "length_ang": 1.642, "bond_order": 0.74, "charge": -0.91, "hydrogen_bonds_accepted": 0, "angle_from_the_leaving_atom": 85}, {"atoms": "Si2–O3", "group": "OH", "length_ang": 1.638, "bond_order": 0.75, "charge": -0.96, "hydrogen_bonds_accepted": 0, "angle_from_the_leaving_atom": 72}, {"atoms": "Si2–O4", "group": "OH", "length_ang": 1.644, "bond_order": 0.74, "charge": -0.92, "hydrogen_bonds_accepted": 0, "angle_from_the_leaving_atom": 82}, {"atoms": "Si2–F7", "group": "F", "length_ang": 1.626, "bond_order": 0.59, "charge": -0.61, "hydrogen_bonds_accepted": 0, "angle_from_the_leaving_atom": 174}], "other_changing_bonds": [{"atoms": "C5–H9", "length_ang": 1.921, "bond_order": 0.12}]}, {"point": "the products' complex", "molecules": "SiH₂O₃F⁻ + SiCH₆", "free_energy_at_25_C_kJ_per_mol": {"ωB97M-V": -107.9, "PBE0-D3(BJ)": -101.3, "r²SCAN-D4": -117.7, "LC-ωPBE-D3(BJ)": -94.4, "CCSD(T)": -115.6, "ωB97M-V in C-PCM": -91.5}, "energy_without_thermal_terms_by_ωB97M-V_kJ_per_mol": -131.5, "centre": "Si2", "centre's_charge": 1.9, "centre's_neighbours": [{"atoms": "Si2–C5", "group": "CH₃(Si), which leaves", "length_ang": 3.852, "bond_order": 0, "charge": -0.89}, {"atoms": "Si2–O1", "group": "OH", "length_ang": 1.663, "bond_order": 0.69, "charge": -0.94, "hydrogen_bonds_accepted": 0}, {"atoms": "Si2–O3", "group": "O", "length_ang": 1.561, "bond_order": 1.13, "charge": -1.22, "hydrogen_bonds_accepted": 0}, {"atoms": "Si2–O4", "group": "OH", "length_ang": 1.661, "bond_order": 0.69, "charge": -0.94, "hydrogen_bonds_accepted": 0}, {"atoms": "Si2–F7", "group": "F", "length_ang": 1.639, "bond_order": 0.56, "charge": -0.62, "hydrogen_bonds_accepted": 0}]}], "barrier": {"at_25_C_kJ_per_mol": {"ωB97M-V": 85.4, "PBE0-D3(BJ)": 89.4, "r²SCAN-D4": 82.2, "LC-ωPBE-D3(BJ)": 103.7, "CCSD(T)": 81.6, "ωB97M-V in C-PCM": 83.6}, "range_over_the_methods_kJ_per_mol": 22.1, "that_range_as_percent_of_ωB97M-V's_barrier": 26, "by_ωB97M-V_it_runs": "from the reactants' complex to saddle 2", "its_parts_by_ωB97M-V_kJ_per_mol": {"energy_in_a_vacuum": -13.9, "the_continuum": 96.5, "zero_point_energy": -1.2, "thermal_enthalpy": -2.2, "minus_T_times_entropy": 6.3}, "the_same_rise_by_the_structures'_B3LYP-D4_kJ_per_mol": 122.5}, "rates": [{"celsius": 25, "barrier_by_ωB97M-V_kJ_per_mol": 85.4, "log10_of_the_rate_per_second_with_1_mol_per_L_of_etchant": {"ωB97M-V": -2.2, "PBE0-D3(BJ)": -2.9, "r²SCAN-D4": -1.6, "LC-ωPBE-D3(BJ)": -5.4, "CCSD(T)": -1.5, "ωB97M-V in C-PCM": -1.8}, "log10_of_the_dilute_rate_constant_from_the_separate_reactants_by_ωB97M-V_L_per_mol_s": 3.7}, {"celsius": 80, "barrier_by_ωB97M-V_kJ_per_mol": 86.2, "log10_of_the_rate_per_second_with_1_mol_per_L_of_etchant": {"ωB97M-V": 0.1, "PBE0-D3(BJ)": -0.5, "r²SCAN-D4": 0.6, "LC-ωPBE-D3(BJ)": -2.6, "CCSD(T)": 0.7, "ωB97M-V in C-PCM": 0.4}}], "net_reaction": {"about": "That bond's reaction with the neutral reagent, between separate molecules in the continuum with no explicit water, each at 1 mol/L but for water, which is pure. Against eight measured equilibria, ωB97M-V's net reactions are 28 kJ/mol (109%) too favourable for the four in which HF replaces a borate's OH, and 6 (47%) off on average for the rest. Against the NBS tables (Wagman et al., J. Phys. Chem. Ref. Data 11, Suppl. 2, 1982), ωB97M-V in SMD hydrates a lone HF 14 kJ/mol (43%) too weakly, and a water 4 kJ/mol (16%) too strongly, which by itself makes the side with HF too high.", "smiles": "F + O[Si](O)(O)C[SiH3] >> C[SiH3] + O[Si](O)(O)F", "free_energy_at_25_C_kJ_per_mol": {"ωB97M-V": -129.9, "PBE0-D3(BJ)": -123.0, "r²SCAN-D4": -136.6, "LC-ωPBE-D3(BJ)": -122.5, "CCSD(T)": -131.2, "ωB97M-V in C-PCM": -133.5}, "energy_without_thermal_terms_by_ωB97M-V_kJ_per_mol": -122.9}, "starts_in_the_search": 11832, "doubts": ["Some of these results are doubtful; see the notes after them."], "series": ["Si–CH₂SiH₃, with OH or F on the centre, in which what changes is the number of F groups on the centre", "Si(OH)₃ bound to a bridging C, in which what changes is the group that leaves", "Si(OH)–CH₂SiH₃, with OH or CH₂SiH₃ on the centre, in which what changes is the number of CH₂SiH₃ groups on the centre", "Si(OH)₃ bound to SiH₃ through a bridge, in which what changes is the bridge", "Si(OH)₃–CH₂SiH₃ with each etchant"], "structures_ang": {"the separate cluster": ["O -1.089 -1.054 -1.231", "Si 0.405 -0.538 -0.759", "O 1.176 -1.625 0.206", "O 1.382 -0.367 -2.080", "C 0.154 1.007 0.211", "Si -0.851 0.900 1.792", "H -1.162 -1.797 -1.848", "H 1.518 -2.446 -0.178", "H 1.048 0.132 -2.840", "H -0.332 1.747 -0.449", "H 1.149 1.413 0.467", "H -0.219 -0.029 2.763", "H -0.950 2.239 2.430", "H -2.228 0.418 1.516"], "the reactants' complex": ["O -1.691 0.174 -0.474", "Si -0.106 0.292 -0.747", "O 0.103 1.577 -1.784", "O 0.549 -1.062 -1.456", "C 0.834 0.513 0.833", "Si 0.643 -0.812 2.141", "F -3.327 0.210 -2.220", "H -2.417 0.194 -1.273", "H 0.996 1.732 -2.126", "H 0.205 -1.329 -2.322", "H 1.909 0.601 0.592", "H 0.530 1.476 1.281", "H 1.081 -2.138 1.632", "H 1.464 -0.494 3.341", "H -0.772 -0.933 2.581"], "saddle 1": ["O -1.571 -1.695 -1.032", "Si -0.920 -0.405 -0.203", "O -1.210 -0.386 1.440", "O -1.953 0.833 -0.693", "C 0.708 0.267 -0.802", "Si 1.640 1.295 0.447", "F 0.325 -2.189 0.576", "H -1.066 -2.481 -0.754", "H -0.696 -1.126 1.813", "H -2.875 0.751 -0.410", "H 1.365 -0.557 -1.120", "H 0.516 0.904 -1.683", "H 2.046 0.488 1.628", "H 0.814 2.432 0.936", "H 2.879 1.870 -0.146"], "intermediate 1": ["O -1.652 -1.709 -1.069", "Si -0.786 -0.583 -0.138", "O -1.247 -0.353 1.484", "O -1.820 0.731 -0.660", "C 0.763 0.255 -0.818", "Si 1.650 1.310 0.434", "F 0.234 -1.963 0.443", "H -1.305 -2.605 -0.955", "H -0.835 -1.007 2.067", "H -2.734 0.640 -0.355", "H 1.482 -0.499 -1.180", "H 0.501 0.908 -1.667", "H 2.088 0.517 1.616", "H 0.787 2.414 0.935", "H 2.874 1.942 -0.137"], "saddle 2": ["O 0.904 1.232 1.381", "Si 1.635 -0.156 0.896", "O 0.821 -1.558 1.129", "O 2.550 -0.034 -0.465", "C -0.485 -0.301 -1.028", "Si -2.073 0.299 -0.390", "F 2.819 -0.240 2.007", "H 0.041 1.421 0.976", "H 0.137 -1.431 0.395", "H 2.016 -0.048 -1.275", "H 0.012 0.474 -1.641", "H -0.596 -1.209 -1.651", "H -1.850 1.470 0.531", "H -2.775 -0.729 0.443", "H -3.156 0.808 -1.310"], "the products' complex": ["O 1.238 1.454 1.137", "Si 1.898 -0.066 1.276", "O 0.938 -1.174 1.812", "O 2.690 -0.341 -0.158", "C -0.809 -0.441 -1.437", "Si -2.215 0.139 -0.352", "F 3.206 0.172 2.235", "H 0.358 1.560 1.527", "H -0.208 -1.200 -0.912", "H 2.128 -0.531 -0.923", "H -0.151 0.400 -1.708", "H -1.199 -0.890 -2.366", "H -1.723 0.843 0.861", "H -3.050 -1.008 0.096", "H -3.101 1.081 -1.089"]}, "notes_on_the_results": {"doubts": ["The structures' own method gives a barrier 37 kJ/mol higher, so ωB97M-V's own saddle may lie elsewhere."]}, "run_times": ["search by a learned potential (OrbMol-v2) plus a model of solvation, 2 runs (14 to 15 atoms): 36 to 945 s each on 16 vCPUs (AMD EPYC).", "convergence of saddles, with the descents to their ends, by B3LYP-D4 in C-PCM water, in PySCF, 2 runs (15 atoms): 270 to 301 s each on 4 vCPUs (Intel Xeon).", "relaxation of the lowest candidates by B3LYP-D4 in C-PCM water, in PySCF, 9 runs (1 to 15 atoms): 10 to 540 s each on 4 vCPUs (AMD EPYC, Intel Xeon).", "vibrations by B3LYP-D4 in C-PCM water, in PySCF, 5 runs (15 atoms): 118 to 183 s each on 16 vCPUs (AMD EPYC, Intel Xeon).", "vibrations by B3LYP-D4 in C-PCM water, in PySCF, 4 runs (2 to 14 atoms): 7 to 440 s each on 4 vCPUs (AMD EPYC, Intel Xeon).", "search by a learned potential (OrbMol-v2) plus a model of solvation, 3 runs (2 to 8 atoms): 11 to 142 s each on 4 vCPUs (AMD EPYC, Intel Xeon).", "def2-TZVPD single points in PySCF, in four functionals in SMD water, and in ωB97M-V also in C-PCM and a vacuum, 10 runs (1 to 15 atoms): 8 to 283 s each on 4 vCPUs (AMD EPYC, Intel Xeon)."]}